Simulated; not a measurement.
{"formula": "Bi2Cu2O2TeSe", "space_group": "P4mm", "property": "lattice thermal conductivity", "of": {"temperature_K": 600}, "method": {"name": "the phonons' Boltzmann equation with three-phonon, four-phonon and isotope scattering, and wave-like tunnelling between branches, on forces from r²SCAN", "program": "The DFT code, phono3py 4.13 and FourPhonon 1.3, with our own scripts for the force constants", "known_error": "In our tests near 300 K, some in PBEsol, crystals that were too anharmonic for this method or had imaginary modes came out at 0.3 to 4 times the measured value."}, "notes": ["Te and Se are ordered here on sites with like surroundings, over which a real sample may mix them at random. The conductivity is the ordered model's. Scattering by disorder is left out, so the disordered alloy's may be several times lower, above all where it mixes unlike masses.", "An element's sites are numbered in the order in which the structure lists them.", "Wavevectors q are in the reciprocal axes of the conventional cell.", "The vibrations are calculated without spin–orbit coupling, which can shift them with such heavy atoms.", "The remaining notes are on the crystal's structure and ground state.", "r²SCAN puts Cu's and Ag's filled d levels too high, so such a compound's gap is typically 0.6 to 1.1 eV too narrow, and can close.", "With spin–orbit coupling a gap in r²SCAN is usually too narrow, so it needn't be nearer the real one than the gap without."], "caution": "Some of these results are doubtful; see the notes after them.", "values": {"conductivity_W_per_m_K": null}, "structure": {"cell": {"a": 3.973, "c": 9.343}, "sites": [["Bi", "1a", 0, 0, 0], ["Bi", "1b", 0.5, 0.5, 0.2642], ["Cu", "2c", 0.5, 0, 0.6536], ["O", "2c", 0.5, 0, 0.1286], ["Te", "1a", 0, 0, 0.4628], ["Se", "1b", 0.5, 0.5, 0.8128]], "relaxed_in": "r²SCAN", "starting_structure": "a calculated one from the Open Quantum Materials Database"}, "ground_state": {"method": "r²SCAN", "program": "dft", "energy_above_hull_meV_per_atom": 24, "magnetic_order": "none"}, "notes_on_the_results": {"notes": ["The conductivity isn't settled, since in displacements as large as thermal motion's at 600 K the cubic forces are 32.2% of the harmonic ones, and we trust force constants of the lattice at rest only up to 30%. The fitted force constants give no imaginary phonon.", "Its phonons' widths are on average 37.2% of their frequencies, counting none as over 100%, where we trust this perturbation theory only up to 8%. Without four-phonon scattering, whose calculated rates are unsure once they are so high, the mean width would be 17.3%. The solution itself came to 0.44 W/(m K), as a mean over directions. That and the figures below may be far off, and count as no values. In our tests, crystals that were too anharmonic mostly came out at 0.4 to 0.9 times their measured conductivities, but CuI at 4 times. The force constants were fitted to the forces in 140 randomly displaced supercells, without the long-range forces of Born charges, for which the crystal's gap in r²SCAN is too narrow.", "By direction, the solution came to 0.54 W/(m K) in the plane of a and b, and 0.26 along c.", "The heat capacity is 2.21 MJ/(m³ K). In displacements as large as classical thermal motion's, the cubic forces are 32% of the harmonic ones. The strongest bonds set that figure, which says little of a loosely held atom. Over all the modes, most of which carry little heat, the phonons' widths are on average 37.2% of their frequencies, and would be 17.3% without four-phonon scattering. Four-phonon collisions make 38% of the scattering of those that carry the heat.", "Half of the heat is carried by phonons below 71 cm⁻¹, and nine tenths below 337, in a spectrum that reaches 446 and whose widest gap runs from 178 to 214. Half is carried by free paths of over 0.35 nm, in modes that hold 6.0% of the heat capacity. Half is carried by phonons that are faster than 2.1 km/s, and half by those that live longer than 0.26 ps. These medians follow whichever modes still carry the heat, so more scattering can raise them. Those figures are of the mean over directions. In the worst one, half of the heat is carried by modes that hold 0.02% of the heat capacity, and the carriers' velocities have a median component that way of 1.7 km/s, and their lifetimes a median of 5.0 ps. In the best, those are 3.8%, 1.8 km/s and 0.21 ps.", "By frequency, in steps of 50 cm⁻¹ from zero, the shares of the heat are 43, 12, 8, 1, 6, 12, 11 and 6%, with 2% above 400. By branch, counted from the lowest at each wavevector, the first 6 carry 8, 15, 17, 4, 3 and 1%, and the other 18 together 52%.", "These are the 8 modes with the largest shares of the heat on this mesh of 1,125 wavevectors, each with its number of equivalent wavevectors, its frequency, speed and lifetime, and their joint share: branch 3 at q = (1/15, 0, 0), ×4, 22 cm⁻¹, 3.8 km/s, 4.7 ps, 5.5%; branch 3 at q = (0, 0, 1/5), ×2, 24 cm⁻¹, 3.3 km/s, 7.8 ps, 4.7%; branch 2 at q = (1/15, 0, 1/5), ×8, 16 cm⁻¹, 1.7 km/s, 5.3 ps, 2.7%; branch 3 at q = (1/15, 1/15, 0), ×4, 31 cm⁻¹, 3.6 km/s, 2.7 ps, 2.5%; branch 2 at q = (1/15, 0, 0), ×4, 12 cm⁻¹, 2.0 km/s, 5.4 ps, 1.7%; branch 2 at q = (1/15, 1/15, 0), ×4, 14 cm⁻¹, 1.7 km/s, 7.3 ps, 1.6%; branch 3 at q = (1/15, 0, 1/5), ×8, 28 cm⁻¹, 2.4 km/s, 1.1 ps, 1.1%; branch 1 at q = (1/15, 0, 0), ×4, 9 cm⁻¹, 1.6 km/s, 4.0 ps, 0.9%. The modes nearest Γ also stand for the longer waves that the mesh misses, so their shares, and those of the lowest frequencies, depend on the mesh. The four-phonon rates are sampled at random, so the lifetime and share of a mode that is scattered mostly that way can be far off.", "It would be 44% higher without four-phonon scattering, the same with one isotope of each element, and 1% lower by relaxation times, which treat every collision as resisting the flow. Tunnelling between modes gives 55% of it, or 0.24 W/(m K), which is left out of the shares of the heat above. Our own correction for the longest sound waves, which phono3py's mesh samples poorly, gives 4% of the conductivity. In grains of 100 nm, whose walls scatter every phonon, it is 0.44 W/(m K), or 100% as much. That includes 0.24 W/(m K) of tunnelling, which was calculated again with the walls' scattering added to the modes' widths. Of the heat in those grains, tunnelling aside, half is carried below 78 cm⁻¹ and nine tenths below 337, and the lowest three branches carry 38%. With tunnelling, the conductivity within such a grain is 0.53 W/(m K) along a, 0.53 along b and 0.25 along c. Tunnelling isn't calculated again for the mean values without four-phonon scattering and with one isotope of each element, but is held at 0.24 W/(m K).", "By the fitted force constants, the lowest optical mode at Γ is 37 cm⁻¹, moving the atoms mostly perpendicular to c, with 42% of its kinetic energy on Bi (22% on Bi1 and 19% on Bi2), 24% on Cu, 24% on Se and 11% on Te; and the lowest mode of the waves that double the cell, at Z, is 14 cm⁻¹, moving the atoms mostly perpendicular to c, with 85% of its kinetic energy on Bi (43% on Bi1 and 42% on Bi2). Under 40 cm⁻¹ the fit can be off by tens of cm⁻¹, and can hide a weak instability. A mode can be low because its atoms are heavy, so these shares needn't show which atom is held most loosely.", "At 600 K its phonons are strongly damped. Heat then also shifts their frequencies, which is left out, and can change the value by a third or more.", "Its harmonic spectrum, by frozen waves, leaves it unsettled whether any mode is imaginary.", "The remaining notes are on the crystal's structure and ground state.", "Spin–orbit coupling takes the ground state's density of states at the Fermi level from 0.00 to 0.03 per eV per atom."]}, "run_times": {"this_property": ["Drawing of randomly displaced supercells: 1 s on 4 vCPUs (AMD EPYC).", "r²SCAN single point, 144 runs: from 8 s (24 atoms, 45 k-points) to 71 s (40 atoms, 4×4×4 k-mesh) on 16 vCPUs, summing to 59 min.", "phono3py and FourPhonon, phonon Boltzmann transport with three-phonon scattering and randomly sampled four-phonon processes, after a fit of force constants to given forces (8 atoms, 1,125 three-phonon q-points): 2.6 min on 16 vCPUs (Intel Xeon).", "Together these used 16 vCPU-hours."]}}